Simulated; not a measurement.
{"formula": "NH4Fe(SO4)2", "space_group": "R3", "property": "magnetic ground state among collinear orders", "method": {"name": "r²SCAN+U+rVV10 (U = 2.5 eV on Fe)", "program": "dft", "known_error": "On oxides and halides with a U in our tests, it told rightly whether a magnet has a net moment or is an antiferromagnet in 158 of 184, missed measured ordered moments by 0.3 μB on average, and gave an order to 10 of 11 that really have none. Its competing phases and elements may have used any of our builds. Put on one zero, their energies agreed within 0.13 meV per atom in nine of ten, but about one magnetic run in fifty ended in another state."}, "notes": ["The moments are spins alone, and a site's is that within a sphere whose radius is about 0.4 of its atom's shortest bond.", "A label such as O3 counts that element's sites, in the structure's order.", "In our tests on oxides, the gap in r²SCAN with a U missed measured ones by 0.5 eV on average, and was about as often too wide as too narrow.", "The nearest spins form triangles, whose three spins can't all be opposed. So a non-collinear order, which this search leaves out, may be lower."], "caution": "Some of these results are doubtful; see the notes after them.", "values": {"magnetic_order": "antiferromagnetic", "kind_of_order_is_decided_in_this_method": true, "net_moment_μB_per_formula_unit": 0.0, "site_moments_μB": {"Fe": [4.07, -4.07], "O3": [0.06, -0.06], "O4": [0.06, -0.06]}, "list_of_orders": [{"order": "the ground state's order (spins opposed in 2/3 of the Fe–Fe pairs at 4.81 Å and 1/3 at 8.35 Å)", "energy_meV_per_magnetic_atom": -4.0}, {"order": "spins opposed in 2/3 of the Fe–Fe pairs at 4.81 Å and 2/3 at 8.35 Å", "energy_meV_per_magnetic_atom": -3.9}, {"order": "spins opposed in none of the Fe–Fe pairs at 4.81 Å and all at 8.35 Å", "energy_meV_per_magnetic_atom": 0.0}, {"order": "parallel spins", "energy_meV_per_magnetic_atom": 0}]}, "structure": {"cell": {"a": 4.807, "c": 23.637}, "sites": [["N", "3a", 0, 0, 0], ["H", "3a", 0, 0, 0.0432], ["H", "9b", 0.0992, 0.5496, 0.6529], ["Fe", "3a", 0, 0, 0.4927], ["S", "3a", 0, 0, 0.2303], ["S", "3a", 0, 0, 0.7545], ["O", "3a", 0, 0, 0.2922], ["O", "3a", 0, 0, 0.6935], ["O", "9b", 0.0282, 0.6364, 0.8762], ["O", "9b", 0.0566, 0.3629, 0.4432]], "relaxed_in": "r²SCAN+U+rVV10 (U = 2.5 eV on Fe)", "starting_structure": "a calculated one from the Materials Project"}, "ground_state": {"method": "r²SCAN+U+rVV10", "program": "dft", "energy_above_hull_meV_per_atom": 0}, "notes_on_the_results": {"notes": ["By their coarse meshes of k-points, the list's energies can be several meV off.", "Spins are opposed in 2/3 of the Fe–Fe pairs at 4.81 Å. The spins form alternating (101) layers, 4.1 Å apart.", "This is the lowest state found from five collinear starts. The list's distances and energies, per Fe, are from rougher runs with fewer k-points, on the structure relaxed from parallel spins. With the two compared states relaxed and with the full k-points, this state lies 3.9 meV per Fe below parallel spins. The list leaves out the state without moments, which lies at +2927."]}}